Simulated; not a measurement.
{"property": "hyperfine couplings of a paramagnetic defect, as ESR and ENDOR would see them", "host": "silicon", "formula": "Si", "defect": "Te on a site of Si next to a vacancy of Si", "symbol": "Te_Si–v_Si", "charge": 0, "spin_S": "1", "method": "Every coupling is calculated by DFT, and not measured, in the plane-wave PAW program VASP 6.6.1 (a patched build), with the tensors as in Szász, Hornos, Marsman and Gali (Phys. Rev. B 88, 075202). Each is under its method's name: the screened hybrid HSE06; DD-PBE0, an unscreened hybrid with a share of 1/ε∞ = 0.089 of exact exchange (with ε∞ from HSE06 in our DFT code); the meta-GGA r²SCAN; or the GGA PBEsol. With less exact exchange a trapped carrier tends to spread further. The cell has 216 sites, on r²SCAN's lattice from our DFT code, with the Γ point alone, a cutoff of 280 eV and the PAW files Si_GW and Te_GW. The starting structure and the spin came from an earlier search over sites, shapes and spins, in r²SCAN and HSE06 in our DFT code. HSE06 relaxed it at that spin, aiming at forces under 0.05 eV/Å. Each method was then made self-consistent at that one structure and spin, from HSE06's orbitals. To show the one k-point's error, which is probably smaller in the hybrids, PBEsol was also run on a 2×2×2 Monkhorst–Pack mesh. It leaves out the frozen core's polarisation at Si and Te. The calculation is scalar-relativistic, with no spin–orbit coupling, and so has no g shift and no orbital term. It has no vibrations either. Nuclear spins, moments and abundances are from EasySpin's table, after Stone (IAEA INDC(NDS)-0658 and 0650).", "lab_check": "For nuclei other than transition-metal guests' own, the method passed its check against 73 measured couplings of 45 centres: HSE06's median error in a coupling's size was 7%, with 65 within 30%. DD-PBE0's was 7%, r²SCAN's 10% and PBEsol's 19%. HSE06's median error in 16 measured quadrupole couplings' sizes was 8%, and 58 of 71 centres had the point group of their source's model. Signs weren't checked, and many of the measured values were read from abstracts or from others' tables. Another 8 measured centres have no finished calculation.", "known_error": "In tests in HSE06 on a few centres, the largest coupling of the atom with the most spin changed by up to 7% in a cell twice as large (5 centres, in SiC, AlN, Si₃N₄ and HfO₂), by up to 3% with a higher cutoff and finer grids (9 centres), and by under 1% when relaxed further (10). In the first two of those tests, weaker couplings changed by up to 11% and 6%. All of those were at the Γ point. For five more centres in smaller cells of InGaZnO₄, In₂O₃ and ZnO, three of them at a mean-value point, the higher cutoff and finer grids changed none by over 4%. In narrower gaps the spin reaches further, and the errors are larger: for Se⁺ in Si, in PBEsol, 512 sites on a mesh changed the nearest Si's coupling by about 20%, and a weaker one by over a factor of two. Each PAW file was tested on a few small radicals or free ions, against all-electron X2C in PySCF in the same functional, with the coupling's operator by our own code. Each isotope below has VASP's error in a for the worst test with s-like spin, and for the worst with pure p or d spin, whose a comes from polarisation alone, where there was such a test. Those errors are percentages of the all-electron HSE06 value, and a positive one lies on the side away from zero. With p or d spin, much of r²SCAN's and PBEsol's difference from HSE06 in a is this error in the core's treatment, so b and the atoms' spins compare the functionals more fairly. The field gradients weren't tested in that way. Quadrupole couplings of B, Zn, Ga, Ge and In may be somewhat off. Searching 61 defects again, with three times the random moves, found a lower state at 7 of their 183 stable charges (4%).", "definitions": "Couplings are for H = S·A·I, with the state's whole spin S, and include the sign of the isotope's magnetic moment. The isotropic part a is the contact term. The axial part b is half of the dipolar principal value of largest size, so an axial tensor has a + 2b along its axis and a − b across it. At g = 2, 28.0 MHz splits a line by 1 mT. Vzz is the electric field gradient's principal value of largest size, and η is |Vxx − Vyy|/|Vzz|. In the methods other than HSE06, b and Vzz are from the principal values whose axes lie nearest to HSE06's. An atom's spin is the net spin, in electrons, of all the space that is nearer to it than to any other atom, so a vacancy's is shared among its neighbours. The parts by angular momentum are those within its PAW sphere, which misses much of a diffuse orbital and can take in some of a neighbour's. Places are in Å from the defect's middle. They and the axes are in the Cartesian frame of the primitive cell below. A small v is a vacancy.", "notes": ["Another state, with S = 0, was relaxed too, and in HSE06 lies 0.09 eV above this one, which is too close to tell which is the ground state."], "structure_in_HSE06": {"in_words": "One Te lies on a 4-fold site of Si, with 3 Si at 2.60 Å. A 4-fold site of Si is empty, 2.09 Å from the Te.", "atoms_as_element_x_y_z_spin": ["Te -0.60 -0.60 0.60 0.03", "Si 1.89 1.89 0.61 0.37", "Si -0.61 1.89 -1.89 0.37", "Si 1.89 -0.61 -1.89 0.37", "Si -2.21 -2.21 -0.67 0.01", "Si 0.67 -2.21 2.21 0.01", "Si -2.21 0.67 2.21 0.01"]}, "spin_on_all_atoms_by_element": {"HSE06": {"Si": 1.97, "Te": 0.03}, "DD-PBE0": {"Si": 1.97, "Te": 0.03}, "r²SCAN": {"Si": 1.98, "Te": 0.02}, "PBEsol": {"Si": 1.97, "Te": 0.03}, "PBEsol on the mesh": {"Si": 1.97, "Te": 0.04}}, "isotopes": {"¹²⁵Te": {"I": "1/2", "γ/2π_MHz/T": -13.545, "natural_abundance_percent": 7.07, "tests_on_radicals": {"with s-like spin": {"all_electron_a_in_HSE06_MHz": -3150, "VASP's_error_percent": {"HSE06": -4, "r²SCAN": -17, "PBEsol": 0}}, "with pure p spin": {"all_electron_a_in_HSE06_MHz": 307, "VASP's_error_percent": {"HSE06": 92, "r²SCAN": 212, "PBEsol": 50}}, "VASP's_error_in_b_in_HSE06_percent": 3}}, "²⁹Si": {"I": "1/2", "γ/2π_MHz/T": -8.465, "natural_abundance_percent": 4.6832, "tests_on_radicals": {"with s-like spin": {"all_electron_a_in_HSE06_MHz": -416, "VASP's_error_percent": {"HSE06": 1, "r²SCAN": -5, "PBEsol": 2}}, "with pure p spin": {"all_electron_a_in_HSE06_MHz": -145, "VASP's_error_percent": {"HSE06": 3, "r²SCAN": -15, "PBEsol": 8}}, "VASP's_error_in_b_in_HSE06_percent": -1}}}, "about_the_shells": "No symmetry was imposed on the runs. The approximate point group has those of the crystal's operations that keep the nearby atoms within 0.07 Å (0.2 Å in a flexible network, if its bonds match), and the main spins and their couplings within 15%, in HSE06 or on a mesh if one was run. Spins and tensors are averaged over it, since the supercell and its k-point often have less symmetry than the defect. Where they split like nuclei by more than that, the group found is too low. A shell is the nuclei of one element that lie about as far from the defect's middle and whose principal values match within about 5% of the largest, by symmetry or by chance. Its values are their mean, and its place, neighbours and axis are those of one of them. Only the defect's own atoms, those with the most spin and the most strongly coupled are given, and none that lies nearly as close to the defect's image in the next cell. The values are for one frozen structure, whose spin can be gathered on fewer atoms than ESR finds. A real centre that hops or tunnels between like distortions shows their average, and one on another of the host's sites may differ.", "approximate_point_group": "C3v", "shells": [{"nucleus": "¹²⁵Te", "count": 1, "role": "the defect's own", "place_Å": "-0.60 -0.60 0.60", "from_the_nearest_atom_with_the_most_spin_Å": 3.53, "neighbours": "3 Si at 2.60 Å", "spin_on_each_atom": {"HSE06": 0.029, "DD-PBE0": 0.03, "r²SCAN": 0.024, "PBEsol": 0.03, "PBEsol on the mesh": 0.036}, "spin_in_its_sphere_in_HSE06": {"s": -0.003, "p": -0.011, "d": 0.014}, "isotropic_a_MHz": {"HSE06": 113, "DD-PBE0": 95.1, "r²SCAN": 37.8, "PBEsol": 89.4, "PBEsol on the mesh": 76.2}, "axial_b_MHz": {"HSE06": -4.6, "DD-PBE0": -3.59, "r²SCAN": -3.38, "PBEsol": -2.64, "PBEsol on the mesh": -2.35}, "principal_values_in_HSE06_MHz": [118, 118, 104], "axis_of_b_in_HSE06": "0.58 0.58 -0.58"}, {"nucleus": "²⁹Si", "count": 3, "role": "the one with the most spin in HSE06", "place_Å": "1.89 -0.61 -1.89", "neighbours": "3 Si at 2.35 to 2.37 Å", "spin_on_each_atom": {"HSE06": 0.371, "DD-PBE0": 0.342, "r²SCAN": 0.359, "PBEsol": 0.299, "PBEsol on the mesh": 0.309}, "spin_in_its_sphere_in_HSE06": {"s": 0.046, "p": 0.116, "d": 0.001}, "isotropic_a_MHz": {"HSE06": -203, "DD-PBE0": -182, "r²SCAN": -206, "PBEsol": -169, "PBEsol on the mesh": -165}, "axial_b_MHz": {"HSE06": -18.4, "DD-PBE0": -16.8, "r²SCAN": -17.7, "PBEsol": -14.2, "PBEsol on the mesh": -14.6}, "principal_values_in_HSE06_MHz": [-240, -185, -184], "axis_of_b_in_HSE06": "-0.58 0.58 0.58"}, {"nucleus": "²⁹Si", "count": 6, "place_Å": "-3.46 4.67 -1.96", "from_the_nearest_atom_with_the_most_spin_Å": 3.97, "neighbours": "4 Si at 2.36 to 2.37 Å", "spin_on_each_atom": {"HSE06": 0.032, "DD-PBE0": 0.033, "r²SCAN": 0.033, "PBEsol": 0.032, "PBEsol on the mesh": 0.034}, "spin_in_its_sphere_in_HSE06": {"s": 0.003, "p": 0.012, "d": 0.001}, "isotropic_a_MHz": {"PBEsol": -8.83, "PBEsol on the mesh": -13.0}, "axial_b_MHz": {"HSE06": -2.11, "DD-PBE0": -2.08, "r²SCAN": -2.11, "PBEsol": -1.92, "PBEsol on the mesh": -1.95}, "principal_values_in_HSE06_MHz": [-15.8, -9.61, -9.3], "axis_of_b_in_HSE06": "0.59 -0.58 0.56"}, {"nucleus": "²⁹Si", "count": 6, "place_Å": "-2.05 0.63 -3.29", "from_the_nearest_atom_with_the_most_spin_Å": 2.37, "neighbours": "4 Si at 2.35 to 2.37 Å", "spin_on_each_atom": {"HSE06": 0.046, "DD-PBE0": 0.046, "r²SCAN": 0.044, "PBEsol": 0.046, "PBEsol on the mesh": 0.046}, "spin_in_its_sphere_in_HSE06": {"s": 0.002, "p": 0.012, "d": 0.003}, "isotropic_a_MHz": {"PBEsol": -8.36, "PBEsol on the mesh": -12.7}, "axial_b_MHz": {"HSE06": -2.33, "DD-PBE0": -2.32, "r²SCAN": -2.26, "PBEsol": -2.27, "PBEsol on the mesh": -2.04}, "principal_values_in_HSE06_MHz": [-14.8, -8.25, -7.45], "axis_of_b_in_HSE06": "0.63 0.51 0.59"}, {"nucleus": "²⁹Si", "count": 3, "place_Å": "4.68 4.68 0.75", "from_the_nearest_atom_with_the_most_spin_Å": 3.95, "neighbours": "4 Si at 2.36 Å", "spin_on_each_atom": {"HSE06": 0.022, "DD-PBE0": 0.023, "r²SCAN": 0.022, "PBEsol": 0.023, "PBEsol on the mesh": 0.023}, "spin_in_its_sphere_in_HSE06": {"s": 0.002, "p": 0.009, "d": 0.001}, "isotropic_a_MHz": {"HSE06": -8.43, "DD-PBE0": -8.32, "r²SCAN": -9.4, "PBEsol": -8.86, "PBEsol on the mesh": -8.97}, "axial_b_MHz": {"HSE06": -1.5, "DD-PBE0": -1.53, "r²SCAN": -1.52, "PBEsol": -1.47, "PBEsol on the mesh": -1.46}, "principal_values_in_HSE06_MHz": [-11.4, -7.02, -6.85], "axis_of_b_in_HSE06": "0.57 0.57 0.59"}], "zero_field_splitting": {"about": "It's for H = D(Sz² − S(S+1)/3) + E(Sx² − Sy²), and has only the electrons' magnetic dipole interaction, in one spin-polarised determinant. That leaves out spin–orbit coupling, which matters beside heavier atoms, or where two spins share one atom or a diatomic. It isn't corrected for spin contamination, which can change it by tens of per cent. A D or an E under about 150 MHz can be wholly the supercell's, and where E is near D/3, D's sign means little. Unless symmetry makes it zero, a small E beside a large D is rough, and is given only as a bound. It missed its check against 8 measured centres in diamond, SiC and h-BN: HSE06's median error in D's size was 42%, with 6 too large, and PBEsol's was 23%.", "D_MHz": {"HSE06": 645, "DD-PBE0": 597, "r²SCAN": 521, "PBEsol": 527}, "size_of_E_MHz": {"HSE06": 0, "DD-PBE0": 0, "r²SCAN": 0, "PBEsol": 0}, "axis_in_HSE06": "0.58 0.58 -0.58"}, "agreement_between_methods": {"about": "Each is against HSE06. The overlap is 1 − Σ|s − s′|/Σ(|s| + |s′|) over all atoms, and is 1 where their spins are the same. The counts and the mean are over the shells above that have a principal value of 5 MHz or more in HSE06, and the mean is of the changes' sizes, in the principal value whose axis lies nearest to that of HSE06's largest.", "DD-PBE0": {"overlap_of_the_atoms'_spins": 0.96, "shells_with_the_same_sign_of_a": "5 of 5", "same_strongest_shell": true, "mean_change_in_the_largest_principal_value_percent": 8}, "r²SCAN": {"overlap_of_the_atoms'_spins": 0.97, "shells_with_the_same_sign_of_a": "5 of 5", "same_strongest_shell": true, "mean_change_in_the_largest_principal_value_percent": 17}, "PBEsol": {"overlap_of_the_atoms'_spins": 0.89, "shells_with_the_same_sign_of_a": "5 of 5", "same_strongest_shell": true, "mean_change_in_the_largest_principal_value_percent": 15}}, "host_crystal": {"space_group": "Fd-3m", "primitive_cell_Å": ["0.0000 2.7221 -2.7221", "-2.7221 -2.7221 0.0000", "0.0000 2.7221 2.7221"], "supercell_matrix": [[-3, -6, -3], [-3, 0, 3], [-3, 0, -3]], "nearest_image_Å": 16.3}, "run_times": ["a rough start in PBEsol or PBEsol+U, an HSE06 relaxation, and the couplings in HSE06 and then in the three other methods, and in PBEsol on a mesh, in VASP (215 atoms): 5,855 s on 32 vCPUs (AMD EPYC).", "a rough start in PBEsol or PBEsol+U and an HSE06 relaxation of the other state, in VASP (215 atoms): 1,539 s on 32 vCPUs (Intel Xeon)."]}